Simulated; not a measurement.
{"formula": "RbK2TaTe4", "space_group": "I-42m", "property": "Bader charges", "method": {"name": "r²SCAN+rVV10, with Bader's analysis of the density", "program": "our DFT code", "known_error": "In our tests on over 100 crystals, our DFT code's and VASP's mean charges of an element differed by 0.01 e in the median, and by about 0.3 e at most, in perchlorates, where our DFT code's match a calculation with all the electrons."}, "notes": ["A Bader charge is not an oxidation state: in a salt it's usually smaller, and in an alloy it also counts how the atoms share the space.", "Our own script averages the atoms' charges, and gives any maximum of the density on a bond between two like atoms of a non-metal or metalloid to those atoms.", "The values leave out spin–orbit coupling.", "The remaining notes are on the crystal's structure and ground state.", "The gap in r²SCAN+rVV10 is typically 20 to 30% too narrow, by our tests.", "With spin–orbit coupling a gap in r²SCAN+rVV10 is usually too narrow, so it needn't be nearer the real one than the gap without."], "structure": {"cell": {"a": 8.451, "c": 8.755}, "sites": [["Rb", "2a", 0, 0, 0], ["K", "4c", 0, 0.5, 0], ["Ta", "2b", 0, 0, 0.5], ["Te", "8i", 0.1798, 0.1798, 0.3278]], "relaxed_in": "r²SCAN+rVV10", "starting_structure": "a calculated one from the Open Quantum Materials Database"}, "values": {"mean_charges_e": {"Rb": 0.79, "K": 0.81, "Ta": 1.48, "Te": -0.97}, "mean_basin_volumes_Å3": {"Rb": 29.9, "K": 23.8, "Ta": 18.8, "Te": 54.1}}, "ground_state": {"method": "r²SCAN+rVV10", "program": "our DFT code", "energy_above_hull_meV_per_atom": 26, "magnetic_order": "none"}, "run_times": {"this_property": ["Our DFT code, r²SCAN+rVV10 single point with Bader charges (8 atoms, 5×5×5 k-mesh): 29 s on 4 vCPUs (Intel Xeon)."]}}